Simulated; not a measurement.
{"formula": "YCd4O(BO3)3", "space_group": "Cm", "property": "relaxed structure and ground state", "method": {"name": "MS2", "program": "VASP 6.6.1", "in_general": "The crystal is relaxed with density functional theory in VASP, a plane-wave PAW code, using MS2, a meta-GGA functional, with spin. DFT starts from a learned potential's guess (PET-MAD or PET-OMat) where that lies near the starting structure, and from the starting structure too where the guess goes far. A few collinear magnetic orders are tried wherever a moment survives, and the relaxation keeps the starting symmetry unless such an order lowers it. All this is at 0 K, for perfectly ordered crystals, without zero-point energy, spin–orbit coupling, a Hubbard U or long-range dispersion forces. VASP gives the energies, forces and stresses, and our own optimiser moves the atoms and the cell, with the stress corrected for the finite cutoff. In our tests, runs on one structure settled in states up to 0.17 eV per atom apart, and volumes were up to 8% too small."}, "structure": {"cell": {"a": 7.908, "b": 15.68, "c": 3.493, "beta": 100.01}, "sites": [["Y", "2a", 0.0004, 0, -0.0048], ["Cd", "4b", 0.1406, 0.3882, 0.3354], ["Cd", "4b", 0.2609, 0.1842, 0.6321], ["B", "2a", 0.3696, 0, 0.7058], ["B", "4b", 0.4515, 0.3036, 0.0879], ["O", "2a", 0.1953, 0, 0.5839], ["O", "2a", 0.8242, 0, 0.4236], ["O", "4b", 0.0876, 0.1416, 0.0679], ["O", "4b", 0.2897, 0.3234, 0.8939], ["O", "4b", 0.456, 0.0765, 0.7665], ["O", "4b", 0.4771, 0.2326, 0.3179]], "relaxed_in": "MS2", "starting_structure": "a measured one from the Crystallography Open Database", "before_relaxation": {"space_group": "Cm", "cell": {"a": 7.963, "b": 15.793, "c": 3.471, "beta": 100.09}, "sites": [["Y", "2a", 0, 0, 0], ["Cd", "4b", 0.1462, 0.388, 0.3361], ["Cd", "4b", 0.2625, 0.1785, 0.6401], ["B", "2a", 0.374, 0, 0.7052], ["B", "4b", 0.449, 0.302, 0.0752], ["O", "2a", 0.2026, 0, 0.5902], ["O", "2a", 0.8226, 0, 0.4242], ["O", "4b", 0.0844, 0.1422, 0.0782], ["O", "4b", 0.2881, 0.3209, 0.8862], ["O", "4b", 0.4615, 0.0763, 0.7642], ["O", "4b", 0.4723, 0.2302, 0.3012]]}}, "values": {"volume_Å3_per_atom": 11.85, "density_g_per_cm3": 5.69, "formation_energy_eV_per_atom": -2.055, "band_gap_eV": 2.28, "least_direct_gap_eV": 2.43, "magnetic_order": "none"}, "measured": ["Measured at an unlisted temperature: a = 7.963 Å, b = 15.793 Å, c = 3.471 Å and β = 100.09° (Zou et al., Journal of Materials Chemistry, 2012; COD 7208620). The relaxed volume is 0.8% smaller. In the measured cell, the relaxed fractional coordinates put every atom within 0.10 Å of its measured place."], "notes_on_the_results": {"notes": ["Relaxed YCd₄O(BO₃)₃: space group Cm, 18 atoms in the primitive cell, 11.85 Å³ per atom, 5.69 g/cm³", "Neighbours: Y has 6 O at 2.21 to 2.35 Å [YO₆ octahedron, angles 77 to 104°]. Cd1 has 6 O at 2.26 to 2.34 Å [CdO₆ octahedron, angles 78 to 103°]. Cd2 has 7 O (5 at 2.28 to 2.36 and 2 at 2.66 to 2.80 Å) [1 more O at 2.93 Å]. B1 and B2 have 3 O at 1.37 to 1.39 Å. O1 has 1 B at 1.37 Å and 2 Y at 2.28 and 2.35 Å. O2 has 2 Y at 2.21 and 2.23 Å and 2 Cd at 2.26 Å. O3 has 1 B at 1.39 Å, 2 Cd at 2.30 and 2.32 Å and 1 Y at 2.33 Å. O4 and O5 have 1 B at 1.38 Å and 3 Cd at 2.28 to 2.36 Å. O6 has 1 B at 1.37 Å and 4 Cd (2 at 2.29 to 2.31 and 2 at 2.66 to 2.80 Å). The shortest Cd–B distance is 2.73 Å, Cd–Cd 3.44 Å, Y–Y 3.49 Å and Y–Cd 3.71 Å.", "Formation energy: −2.055 eV per atom, from hcp Y (space group P6_3/mmc, ferromagnetic in MS2, unlike the real metal), hcp Cd (space group P6_3/mmc), α-rhombohedral B (space group R-3m) and O₂ molecules.", "Magnetism: no moments survive from a start with parallel spins.", "Band gap (MS2): 2.28 eV, indirect, from the zone-boundary point k = (0, 1, 0) to Γ. The least direct gap is 2.43 eV, at Γ. Here k is in the reciprocal axes of the conventional cell."]}, "run_times": {"this_calculation": ["VASP, MS2 single point (18 atoms, 24 k-points, spin-polarised, light settings): 6.6 min on 4 vCPUs (AMD EPYC).", "VASP, MS2 single point (18 atoms, 105 k-points): 4.8 min on 16 vCPUs (Intel Xeon).", "The learned potential PET-OMat, finite-difference Hessian to precondition DFT's relaxation (18 atoms): 11 s on 4 vCPUs (Intel Xeon).", "VASP, MS2 relaxation (18 atoms, 24 k-points, 3 steps): 2.5 min on 16 vCPUs (Intel Xeon).", "VASP, MS2 single point with band energies (18 atoms, 48 k-points, bands at 107 k-points): 8.8 min on 16 vCPUs (Intel Xeon).", "Together these used 4.8 vCPU-hours."]}}